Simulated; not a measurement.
{"material": "La₀.₅Y₀.₅Al₀.₅In₀.₅O₃/SrHfO₃ on NdScO₃(001)", "family": "junctions of perovskite oxides", "design": {"substrate": "NdScO3", "face": "001", "first": "La0.5Y0.5Al0.5In0.5O3", "second": "SrHfO3"}, "junction": "La₀.₅Y₀.₅Al₀.₅In₀.₅O₃/SrHfO₃ on NdScO₃(001)", "structure": "perovskite", "substrate": "NdScO₃", "face": "(001)", "method": {"program": "dft", "version": "0.2.0 for most permittivities and relaxations of superlattices", "settings": "PAW at 520 eV. Each layer is relaxed in r²SCAN as a strained bulk crystal. Its band edges are those of a dielectric-dependent hybrid, which is PBE0 with its share of exact exchange set once to the inverse of the layer's electronic permittivity in r²SCAN. r²SCAN adds the shifts from a finer k-mesh and from spin–orbit coupling. The potentials at the atoms of an r²SCAN superlattice line up the two layers, whose middles are held while the interfaces relax, and the barriers are the mean of its two interfaces'."}, "check_against_measurements": {"summary": "The barrier for holes was compared with five measured junctions (Schafranek et al., 2011; Treske et al., 2015; Baniecki et al., 2017; Kim et al., 2019; Hoffmann et al., 2026), which are too few for a verdict. Two of the five are photoemission values that their authors think 0.3 and 0.4 eV too small, and two more junctions were left out since laboratories disagree. Its mean error was 0.58 eV in a value, more than the measured values' mean size of 0.34 eV, and 0.43 eV in a change between two junctions, which beats predicting no change (0.73 eV) only through one of the five. Two barriers calculated as 1.1 eV were measured as 0.16 and 0.30 eV, and one calculated as −0.54 eV as 0.15 eV. HSE06, which hadn't been chosen beforehand, did better on the same five, with 0.37 eV in a value and 0.16 eV in a change. The barrier for electrons did worse than predicting no change, with a mean error of 1.2 eV on six junctions, whose values were derived from valence offsets and gaps, or from tunnelling fits that their authors call underestimates (Kim et al., 2017 and 2019; Cho et al., 2021). Alloys and the gaps are unchecked.", "properties": {"barrier for holes": {"bar": "missed, with too few cases, an error in a change of 0.43 eV, against a bar of 0.35 and 0.73 for predicting no change, and an error in a value of 0.58 eV, against a bar of 0.17", "least_change_taken_as_resolved": "0.75 eV"}}, "failed": {"barrier for electrons": "an error in a change of 0.83 eV, against a bar of 0.13 and 0.27 for predicting no change"}}, "warnings": "An alloy is one small ordered cell, the interfaces are undoped, and the atoms don't vibrate. Whether a layer could be grown, or would relax its strain, separate or take another structure, is untested. Each bulk layer keeps a centre of inversion, so a ferroelectric is calculated unpolarised. The superlattice's free planes can polarise. In five junctions with a titanate, barring their moves in the plane changed the r²SCAN line-up by up to 0.05 eV. Relaxed in the DFT code's r²SCAN, eleven alloys' lattice constants lay from 0.1% below to 0.8% above the interpolated ones, so an alloy's strains can be out by that much. Two B cations in equal amounts are in rock-salt order, whose gap may be far from a random alloy's. The layers share an AO plane at one interface and a BO₂ plane at the other, and the barriers are the mean of the two. Those planes leave no charge even where the cations' valences differ, so any electron gas is left out.", "definitions": "The barrier for electrons is the second layer's conduction edge less the first's, and that for holes is the first's valence edge less the second's. Of the four methods, the last is the result, and the only one that the check against measurements speaks of. The substrate only sets the lattice in the plane. Strain is positive under tension, against a lattice that in an alloy is interpolated linearly between calculated ones.", "barriers_from_the_first_layer_into_the_second_eV": {"r²SCAN": {"electrons": -0.138, "holes": 0.352}, "HSE06": {"electrons": 0.016, "holes": 0.349}, "dielectric-dependent hybrid": {"electrons": 0.063, "holes": 0.39}, "that hybrid with spin–orbit coupling": {"electrons": -0.001, "holes": 0.352}}, "calculated_alignment": "between straddling and staggered, as one barrier is under 0.1 eV", "layers": [{"material": "La₀.₅Y₀.₅Al₀.₅In₀.₅O₃", "is_an_ordered_model_of_an_alloy": true, "strains_along_the_cell_vectors_in_the_plane_percent": [2.79, 2.79], "principal_strains_in_the_plane_percent": [2.79, 2.79], "strain_along_the_growth_percent": -1.83, "mean_bonds_A": {"In–O": 2.179, "Al–O": 1.95}, "mean_B_O_B_angles_degrees": {"in the plane": 148.7, "across the plane": 143.8}, "electronic_permittivity_r2scan": 4.23, "share_of_exact_exchange": 0.236, "orbitals_of_the_edges_r2scan": {"valence": {"O 2p": 0.94, "In 4d": 0.007, "La 5p": 0.016, "La 5d": 0.014, "La 4f": 0.008, "Y 4d": 0.005}, "conduction": {"O 2s": 0.265, "O 2p": 0.147, "In 5s": 0.26, "Al 3s": 0.067, "La 5s": 0.011, "La 6s": 0.129, "La 5d": 0.006, "La 4f": 0.015, "Y 4s": 0.006, "Y 5s": 0.091}}, "gap_eV": {"r²SCAN": 4.435, "HSE06": 5.369, "dielectric-dependent hybrid": 5.972, "that hybrid with spin–orbit coupling": 5.969}, "structure_before_relaxing_A": {"symbols": ["O", "O", "O", "O", "O", "O", "O", "O", "O", "O", "O", "O", "In", "Al", "Al", "In", "La", "Y", "La", "Y"], "cell": [[5.683, 0.0, 0.0], [0.0, 5.683, 0.0], [0.0, 0.0, 7.692157]], "positions": [[1.278675, 1.562825, -0.192284], [4.120175, 1.278675, 0.192284], [1.562825, 4.404325, -0.192284], [4.404325, 4.120175, 0.192284], [0.28418, 0.0, 1.923039], [2.55732, 2.8415, 1.923039], [1.278675, 1.562825, 4.038362], [4.120175, 1.278675, 3.653794], [1.562825, 4.404325, 4.038362], [4.404325, 4.120175, 3.653794], [-0.28418, 0.0, 5.769117], [3.12568, 2.8415, 5.769117], [0.0, 0.0, 0.0], [2.8415, 2.8415, 0.0], [0.0, 0.0, 3.846078], [2.8415, 2.8415, 3.846078], [2.8415, 0.0, 1.923039], [0.0, 2.8415, 1.923039], [2.8415, 0.0, 5.769117], [0.0, 2.8415, 5.769117]]}, "structure_after_relaxing_A": {"symbols": ["O", "O", "O", "O", "O", "O", "O", "O", "O", "O", "O", "O", "In", "Al", "Al", "In", "La", "Y", "La", "Y"], "cell": [[5.683, 0.0, 0.0], [0.0, 5.683, 0.0], [-0.009791, 0.05347, 7.677053]], "positions": [[1.223422, 1.830048, 7.237881], [3.930165, 1.268513, 0.409574], [1.743044, 4.467957, 7.267479], [4.449787, 3.906422, 0.439172], [0.507856, 0.296702, 2.038879], [2.18527, 2.984436, 1.802132], [1.01145, 1.698409, 4.264817], [4.096561, 1.108603, 3.487801], [1.576648, 4.627867, 4.189252], [4.661759, 4.03806, 3.412236], [5.165353, -0.243232, 5.638174], [3.487939, 2.752034, 5.874921], [-0.0, -0.0, -0.0], [2.8415, 2.8415, -0.0], [-0.004896, 0.026735, 3.838526], [2.836604, 2.868235, 3.838526], [2.878877, -0.247116, 1.916619], [-0.0737, 2.547129, 1.941606], [2.794332, 0.300586, 5.760434], [0.063909, 3.189341, 5.735447]]}}, {"material": "SrHfO₃", "is_an_ordered_model_of_an_alloy": false, "strains_along_the_cell_vectors_in_the_plane_percent": [-1.68, -1.68], "principal_strains_in_the_plane_percent": [-1.68, -1.68], "strain_along_the_growth_percent": 1.14, "mean_bonds_A": {"Hf–O": 2.071}, "mean_B_O_B_angles_degrees": {"in the plane": 155.2, "across the plane": 160.5}, "electronic_permittivity_r2scan": 4.09, "share_of_exact_exchange": 0.244, "orbitals_of_the_edges_r2scan": {"valence": {"O 2p": 0.977, "Hf 5p": 0.01, "Hf 4f": 0.01}, "conduction": {"O 2p": 0.024, "Hf 5d": 0.975}}, "gap_eV": {"r²SCAN": 4.65, "HSE06": 5.734, "dielectric-dependent hybrid": 6.424, "that hybrid with spin–orbit coupling": 6.321}, "structure_before_relaxing_A": {"symbols": ["O", "O", "O", "O", "O", "O", "O", "O", "O", "O", "O", "O", "Hf", "Hf", "Hf", "Hf", "Sr", "Sr", "Sr", "Sr"], "cell": [[5.683, 0.0, 0.0], [0.0, 5.683, 0.0], [0.0, 0.0, 8.257427]], "positions": [[1.278675, 1.562825, -0.20644], [4.120175, 1.278675, 0.20644], [1.562825, 4.404325, -0.20644], [4.404325, 4.120175, 0.20644], [0.284145, 0.0, 2.064357], [2.557355, 2.8415, 2.064357], [1.278675, 1.562825, 4.335153], [4.120175, 1.278675, 3.922274], [1.562825, 4.404325, 4.335153], [4.404325, 4.120175, 3.922274], [-0.284145, 0.0, 6.19307], [3.125645, 2.8415, 6.19307], [0.0, 0.0, 0.0], [2.8415, 2.8415, 0.0], [0.0, 0.0, 4.128713], [2.8415, 2.8415, 4.128713], [2.8415, 0.0, 2.064357], [0.0, 2.8415, 2.064357], [2.8415, 0.0, 6.19307], [0.0, 2.8415, 6.19307]]}, "structure_after_relaxing_A": {"symbols": ["O", "O", "O", "O", "O", "O", "O", "O", "O", "O", "O", "O", "Hf", "Hf", "Hf", "Hf", "Sr", "Sr", "Sr", "Sr"], "cell": [[5.683, 0.0, 0.0], [0.0, 5.683, 0.0], [0.0, 0.0, 8.267178]], "positions": [[1.171986, 1.669732, 8.000847], [4.013486, 1.171768, 0.266331], [1.669514, 4.511232, 8.000847], [4.511014, 4.013268, 0.266331], [0.347432, 0.077389, 2.066794], [2.494068, 2.918889, 2.066794], [1.171986, 1.669732, 4.39992], [4.013486, 1.171768, 3.867258], [1.669514, 4.511232, 4.39992], [4.511014, 4.013268, 3.867258], [5.335568, -0.077389, 6.200383], [3.188932, 2.764111, 6.200383], [0.0, -0.0, -0.0], [2.8415, 2.8415, -0.0], [0.0, 0.0, 4.133589], [2.8415, 2.8415, 4.133589], [2.86239, -0.149302, 2.066794], [-0.02089, 2.692198, 2.066794], [2.82061, 0.149302, 6.200383], [0.02089, 2.990802, 6.200383]]}}], "superlattice": {"thicknesses_A": {"La₀.₅Y₀.₅Al₀.₅In₀.₅O₃": 21.1, "SrHfO₃": 26.9}, "atoms_held": [1, 3, 6, 8, 11, 14, 17, 20, 23, 26, 29, 31, 34, 36, 39, 42, 45, 48, 51, 53, 56, 59, 63, 66, 70, 73, 76, 79, 82, 85, 89, 92, 95, 98, 102, 105, 108, 111, 115, 118], "structure_before_relaxing_A": {"symbols": ["O", "O", "O", "O", "O", "O", "O", "O", "O", "O", "O", "O", "O", "O", "O", "O", "O", "O", "O", "O", "O", "O", "O", "O", "O", "O", "O", "O", "O", "O", "O", "O", "O", "In", "In", "In", "Al", "Al", "Al", "Al", "Al", "In", "In", "In", "La", "La", "La", "Y", "Y", "Y", "La", "La", "Y", "Y", "Y", "O", "O", "O", "O", "O", "O", "O", "O", "O", "O", "O", "O", "O", "O", "O", "O", "O", "O", "O", "O", "O", "O", "O", "O", "O", "O", "O", "O", "O", "O", "O", "O", "O", "O", "O", "O", "O", "O", "O", "Hf", "Hf", "Hf", "Hf", "Hf", "Hf", "Hf", "Hf", "Hf", "Hf", "Hf", "Hf", "Hf", "Sr", "Sr", "Sr", "Sr", "Sr", "Sr", "Sr", "Sr", "Sr", "Sr", "Sr", "Sr", "Sr"], "cell": [[5.683, 0.0, 0.0], [0.0, 5.683, 0.0], [-0.026925, 0.147042, 47.980224]], "positions": [[1.206288, 1.923621, 47.541052], [1.223422, 1.830048, 7.237881], [1.213631, 1.883518, 14.914934], [3.920374, 1.321983, 8.086627], [3.910583, 1.375453, 15.76368], [1.72591, 4.56153, 47.57065], [1.743044, 4.467957, 7.267479], [1.733253, 4.521427, 14.944532], [4.439996, 3.959892, 8.116225], [4.430205, 4.013362, 15.793278], [0.507856, 0.296702, 2.038879], [0.498065, 0.350172, 9.715932], [0.488274, 0.403642, 17.392985], [2.18527, 2.984436, 1.802132], [2.175479, 3.037906, 9.479185], [2.165688, 3.091376, 17.156238], [1.01145, 1.698409, 4.264817], [1.001659, 1.751879, 11.94187], [0.991868, 1.805349, 19.618923], [4.096561, 1.108603, 3.487801], [4.08677, 1.162073, 11.164854], [4.076979, 1.215543, 18.841907], [1.576648, 4.627867, 4.189252], [1.566857, 4.681337, 11.866305], [1.557066, 4.734807, 19.543358], [4.661759, 4.03806, 3.412236], [4.651968, 4.09153, 11.089289], [4.642177, 4.145, 18.766342], [5.165353, 5.439768, 5.638174], [5.155562, 5.493238, 13.315227], [3.487939, 2.752034, 5.874921], [3.478148, 2.805504, 13.551974], [3.468357, 2.858974, 21.229027], [0.0, 0.0, 0.0], [5.673209, 0.05347, 7.677053], [5.663418, 0.10694, 15.354106], [2.831709, 2.89497, 7.677053], [2.821918, 2.94844, 15.354106], [5.678104, 0.026735, 3.838526], [5.668313, 0.080205, 11.515579], [5.658522, 0.133675, 19.192632], [2.836604, 2.868235, 3.838526], [2.826813, 2.921705, 11.515579], [2.817022, 2.975175, 19.192632], [2.878877, 5.435884, 1.916619], [2.869086, 5.489354, 9.593672], [2.859295, 5.542824, 17.270725], [5.6093, 2.547129, 1.941606], [5.599509, 2.600599, 9.618659], [5.589718, 2.654069, 17.295712], [2.794332, 0.300586, 5.760434], [2.784541, 0.354056, 13.437487], [0.063909, 3.189341, 5.735447], [0.054118, 3.242811, 13.4125], [0.044327, 3.296281, 21.089553], [1.145061, 1.816774, 22.912359], [1.145061, 1.816774, 31.179537], [1.145061, 1.816774, 39.446715], [3.986561, 1.31881, 23.445021], [3.986561, 1.31881, 31.712199], [3.986561, 1.31881, 39.979377], [4.013486, 1.171768, 0.266331], [1.642589, 4.658274, 22.912359], [1.642589, 4.658274, 31.179537], [1.642589, 4.658274, 39.446715], [4.484089, 4.160311, 23.445021], [4.484089, 4.16031, 31.712199], [4.484089, 4.160311, 39.979377], [4.511014, 4.013268, 0.266331], [0.320507, 0.224432, 25.245484], [0.320507, 0.224432, 33.512662], [0.320507, 0.224432, 41.77984], [2.467143, 3.065931, 25.245484], [2.467143, 3.065931, 33.512662], [2.467143, 3.065931, 41.77984], [1.145061, 1.816774, 27.57861], [1.145061, 1.816774, 35.845788], [1.145061, 1.816774, 44.112966], [3.986561, 1.31881, 27.045948], [3.986561, 1.31881, 35.313126], [3.986561, 1.31881, 43.580304], [1.642589, 4.658274, 27.57861], [1.642589, 4.658274, 35.845788], [1.642589, 4.658274, 44.112966], [4.484089, 4.160311, 27.045948], [4.484089, 4.160311, 35.313126], [4.484089, 4.160311, 43.580304], [5.308643, 0.069654, 21.111895], [5.308643, 5.752654, 29.379073], [5.308643, 5.752654, 37.646251], [5.308643, 5.752654, 45.913429], [3.162007, 2.911154, 29.379073], [3.162007, 2.911153, 37.646251], [3.162007, 2.911154, 45.913429], [5.656075, 0.147043, 23.17869], [5.656075, 0.147043, 31.445868], [5.656075, 0.147043, 39.713046], [2.814575, 2.988542, 23.17869], [2.814575, 2.988542, 31.445868], [2.814575, 2.988542, 39.713046], [2.8415, 2.8415, 0.0], [5.656075, 0.147043, 27.312279], [5.656075, 0.147043, 35.579457], [5.656075, 0.147043, 43.846635], [2.814575, 2.988542, 27.312279], [2.814575, 2.988542, 35.579457], [2.814575, 2.988542, 43.846635], [2.835465, 5.68074, 25.245484], [2.835465, 5.68074, 33.512662], [2.835465, 5.680741, 41.77984], [5.635185, 2.83924, 25.245484], [5.635185, 2.83924, 33.512662], [5.635185, 2.83924, 41.77984], [2.793685, 0.296345, 21.111895], [2.793685, 0.296345, 29.379073], [2.793685, 0.296345, 37.646251], [2.793685, 0.296345, 45.913429], [-0.006035, 3.137844, 29.379073], [-0.006035, 3.137844, 37.646251], [-0.006035, 3.137844, 45.913429]]}, "structure_after_relaxing_A": {"symbols": ["O", "O", "O", "O", "O", "O", "O", "O", "O", "O", "O", "O", "O", "O", "O", "O", "O", "O", "O", "O", "O", "O", "O", "O", "O", "O", "O", "O", "O", "O", "O", "O", "O", "In", "In", "In", "Al", "Al", "Al", "Al", "Al", "In", "In", "In", "La", "La", "La", "Y", "Y", "Y", "La", "La", "Y", "Y", "Y", "O", "O", "O", "O", "O", "O", "O", "O", "O", "O", "O", "O", "O", "O", "O", "O", "O", "O", "O", "O", "O", "O", "O", "O", "O", "O", "O", "O", "O", "O", "O", "O", "O", "O", "O", "O", "O", "O", "O", "Hf", "Hf", "Hf", "Hf", "Hf", "Hf", "Hf", "Hf", "Hf", "Hf", "Hf", "Hf", "Hf", "Sr", "Sr", "Sr", "Sr", "Sr", "Sr", "Sr", "Sr", "Sr", "Sr", "Sr", "Sr", "Sr"], "cell": [[5.683, 0.0, 0.0], [0.0, 5.683, 0.0], [-0.026925, 0.147042, 47.980224]], "positions": [[1.125256, 1.884081, 47.63808], [1.223422, 1.830048, 7.237881], [1.208011, 1.87762, 14.910791], [3.920374, 1.321983, 8.086627], [3.900769, 1.360171, 15.772713], [1.808218, 4.741223, 47.628949], [1.743044, 4.467957, 7.267479], [1.73071, 4.515804, 14.943923], [4.439996, 3.959892, 8.116225], [4.423018, 4.006029, 15.819278], [0.516082, 0.275774, 2.064917], [0.498065, 0.350172, 9.715932], [0.488944, 0.387288, 17.405557], [2.159634, 3.004578, 1.900553], [2.175479, 3.037906, 9.479185], [2.158172, 3.076246, 17.155158], [1.014263, 1.703493, 4.284443], [1.001659, 1.751879, 11.94187], [0.964233, 1.802653, 19.604984], [4.103524, 1.130605, 3.492388], [4.08677, 1.162073, 11.164854], [4.091232, 1.212891, 18.849453], [1.574756, 4.635174, 4.229392], [1.566857, 4.681337, 11.866305], [1.488514, 4.657206, 19.564439], [4.655813, 4.041926, 3.432492], [4.651968, 4.09153, 11.089289], [4.619672, 4.13681, 18.836369], [5.155017, 5.44343, 5.646621], [5.155562, 5.493238, 13.315227], [3.49897, 2.751379, 5.899699], [3.478148, 2.805504, 13.551974], [3.465874, 2.906546, 21.21541], [0.012863, -0.043481, -0.056533], [5.673209, 0.05347, 7.677053], [5.662024, 0.100001, 15.3635], [2.831709, 2.89497, 7.677053], [2.815658, 2.942235, 15.359603], [5.677758, 0.011695, 3.850194], [5.668313, 0.080205, 11.515579], [5.667826, 0.147878, 19.231556], [2.844429, 2.892146, 3.89733], [2.826813, 2.921705, 11.515579], [2.787522, 2.930353, 19.189026], [2.857902, 5.472805, 1.94255], [2.869086, 5.489354, 9.593672], [2.85802, 5.529598, 17.300749], [5.616356, 2.496523, 1.990302], [5.599509, 2.600599, 9.618659], [5.579265, 2.640195, 17.317594], [2.794681, 0.306411, 5.777488], [2.784541, 0.354056, 13.437487], [0.069214, 3.193411, 5.752762], [0.054118, 3.242811, 13.4125], [0.008935, 3.328655, 20.974231], [1.052102, 1.923134, 22.696389], [1.145061, 1.816774, 31.179537], [1.149127, 1.806756, 39.419504], [3.93726, 1.32643, 23.496137], [3.986561, 1.31881, 31.712199], [3.991686, 1.323272, 39.967765], [4.018973, 1.227191, 0.421722], [1.57134, 4.643358, 22.841342], [1.642589, 4.658274, 31.179537], [1.634956, 4.648775, 39.422991], [4.427013, 4.229963, 23.506337], [4.484089, 4.16031, 31.712199], [4.472128, 4.164364, 39.970435], [4.548558, 3.906554, 0.456485], [0.356937, 0.290144, 25.209018], [0.320507, 0.224432, 33.512662], [0.338791, 0.227023, 41.75102], [2.424364, 3.060976, 25.232968], [2.467143, 3.065931, 33.512662], [2.436046, 3.057256, 41.747684], [1.149626, 1.826281, 27.593548], [1.145061, 1.816774, 35.845788], [1.163384, 1.789487, 44.100203], [3.998803, 1.349176, 27.031357], [3.986561, 1.31881, 35.313126], [3.998108, 1.334793, 43.502288], [1.634859, 4.668821, 27.564073], [1.642589, 4.658274, 35.845788], [1.61783, 4.628414, 44.078305], [4.462711, 4.197274, 27.006534], [4.484089, 4.160311, 35.313126], [4.45411, 4.171972, 43.4884], [5.231938, -0.086663, 21.10648], [5.310132, 5.756207, 29.366393], [5.308643, 5.752654, 37.646251], [5.228732, 5.69315, 45.828663], [3.162451, 2.926011, 29.371318], [3.162007, 2.911153, 37.646251], [3.213984, 2.888835, 45.859471], [5.620223, 0.200859, 23.127065], [5.656075, 0.147043, 31.445868], [5.656856, 0.142994, 39.704512], [2.808669, 3.013805, 23.171159], [2.814575, 2.988542, 31.445868], [2.809303, 2.984161, 39.696753], [2.818766, 2.837052, -0.10161], [5.661209, 0.167259, 27.289831], [5.656075, 0.147043, 35.579457], [5.639252, 0.140547, 43.817317], [2.806187, 2.997571, 27.303184], [2.814575, 2.988542, 35.579457], [2.812602, 2.987018, 43.787824], [2.845482, 5.673929, 25.264427], [2.835465, 5.68074, 33.512662], [2.833126, 5.671472, 41.744145], [5.609314, 2.866977, 25.227032], [5.635185, 2.83924, 33.512662], [5.625498, 2.825389, 41.746966], [2.776431, 0.344746, 21.110267], [2.791373, 0.300321, 29.375698], [2.793685, 0.296345, 37.646251], [2.768058, 0.322165, 45.804209], [-0.006657, 3.147155, 29.379403], [-0.006035, 3.137844, 37.646251], [0.00393, 3.152119, 45.854053]]}}, "run_times": ["r²SCAN relaxation of a strained layer in the DFT code, 4 runs (20 atoms): 43 to 138 s each on 16 vCPUs (AMD EPYC, Intel Xeon).", "r²SCAN bands and permittivity of a strained layer in the DFT code, 2 runs (20 atoms): 70 to 183 s each on 16 vCPUs (AMD EPYC, Intel Xeon).", "r²SCAN, HSE06, dielectric-dependent hybrid and spin–orbit levels of a strained layer in the DFT code, 2 runs (20 atoms): 237 to 299 s each on 16 vCPUs (Intel Xeon).", "r²SCAN relaxation of the superlattice (120 atoms): 409 s on 16 vCPUs (Intel Xeon)."]}